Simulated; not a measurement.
{"formula": "K2TiO3", "space_group": "Cmcm", "property": "point defect", "of": {"defect": "Ga on Ti's site"}, "method": {"name": "r²SCAN supercell at one k-point, searched from several starting structures in PBEsol, corrected for its size, and set against HSE06's band edges", "program": "VASP 6.6.1, with our DFT code for the band edges and the permittivity, and pydefect 0.10.1 for the correction", "known_error": "Twenty-four acceptors' levels were 0.26 eV from measured ones on average, and mostly too deep, and localised holes were up to 0.8 eV too deep; formation energies were 0.5 eV off for Schottky and Frenkel pairs, nearly all in halides, and a like calculation of neutral oxygen vacancies was 0.8 eV off."}, "notes": ["Charges from +1 to −1 were calculated, in a supercell of 72 atoms whose images lie 10.0 Å apart. There, at one mean-value k-point, away from Γ, VASP relaxed ten defect structures with PBEsol, and then, with r²SCAN, the best at each charge that the defect held. A relaxation stops, often at its first step in the second functional, once it is predicted to gain under 4 meV more in the first or 8 meV in the second, and that gain is counted. One that runs out of steps may have up to 50 meV left. The size correction (after Kumagai and Oba) uses a static permittivity of 7 to 24 by axis.", "This Ga has no valence electron left to give once the defect's charge is −1, so at +1 the further holes are on the host's atoms. Only the nearest neighbours are listed, so longer bonds may be left out. In such a compound of Ti, HSE06's gap may be too wide as well as too narrow, and the levels' depths err with it. The edges' error also passes into the formation energies of charged states, and of those with a shallow or localised carrier.", "The remaining notes are on the crystal's structure and ground state.", "In a wide-gap oxide of Ti, V, Nb, Ta, Mo or W, the gap in r²SCAN is typically 0 to 15% below the measured edge of absorption, by our tests."], "caution": "Some of these results are doubtful; see the notes after them.", "values": {"host_band_gap_eV": 5.19, "stable_charges": [1, 0, -1], "transition_levels": [{"charges": "+1/0", "above_valence_band_eV": null, "below_conduction_band_eV": null}, {"charges": "0/-1", "above_valence_band_eV": 1.98, "below_conduction_band_eV": 3.21, "kind": "hole localised at the defect"}], "formation_energy_with_fermi_level_at_valence_band_top_eV": {"+1": 0.86, "0": 1.1, "-1": 3.08}, "formation_energy_with_fermi_level_in_mid_gap_eV": 0.48, "growth_for_these_energies": {"favours_the_defect": "most", "chemical_potentials_from_elements_at_0_K_eV": {"Ga": -4.28, "Ti": -9.21}, "in_equilibrium_with": ["O₂ gas at 1000 K and 1 bar", "solid KGaO₂ from the Materials Project", "solid K₄TiO₄ from the Materials Project"]}, "unpaired_electrons": {"+1": 0, "0": 1, "-1": 0}, "capture_of_a_carrier": {"charge_before": 0, "captures": "electron", "zero_phonon_line_eV": 3.21, "relaxation_energy_eV": 1.03, "mean_phonon_energy_meV": 49, "huang_rhys_factor": 21.0, "classical_barrier_to_nonradiative_capture_eV": 1.15, "emission_peak_if_radiative_eV": 2.18, "emission_width_at_300_K_eV": 0.62}}, "structure": {"cell": {"a": 10.029, "b": 6.955, "c": 5.446}, "sites": [["K", "8g", 0.1624, 0.1482, 0.25], ["Ti", "4c", 0, 0.5852, 0.25], ["O", "4c", 0, 0.8379, 0.25], ["O", "8e", 0.3737, 0, 0]], "relaxed_in": "r²SCAN", "starting_structure": "a calculated one from the Materials Project"}, "ground_state": {"method": "r²SCAN", "program": "our DFT code", "energy_above_hull_meV_per_atom": 0, "magnetic_order": "none"}, "notes_on_the_results": {"notes": ["Aligned by the mean electrostatic potential, HSE06's valence-band top lies 0.69 eV below r²SCAN's, and its conduction-band bottom 0.54 eV above r²SCAN's, whose gap is 3.96 eV with the supercell's settings. Unless it is said below, a deep level stays put while those edges move, so its depth changes by that edge's shift.", "The level (+1/0) isn't settled, since if the localised hole comes out too deep, it comes out too near the valence band. The crossing (+1/−1) doesn't depend on that, and lies 1.11 eV above the valence-band top. At the level (0/−1) the hole is localised on a single O (one with 1 Ga and 6 K neighbours). Its energy is taken from the orbital that it empties, in the distorted cell with that orbital filled, since r²SCAN would spread it out, and moves with the valence-band top from r²SCAN to HSE06.", "At a charge of −1, it has 5 O at 1.82 to 2.01 Å, where Ti had 5 O at 1.76 to 1.95 Å. At a charge of +1, it has 5 O at 1.84 to 2.23 Å, where Ti had 5 O at 1.76 to 1.95 Å, and lies 0.3 Å off the site, and one O atom has moved 1.1 Å off its site, and two O have formed a bond of 1.54 Å. At a charge of 0 the defect has the localised hole. 84% of its orbital is on one O. The O's bond to Ga, of 1.82 Å, lengthens by 0.09 Å, and its 6 bonds to K, of 2.63 to 3.11 Å, lengthen by between 0.09 and 0.13 Å.", "At a charge of 0 the defect can capture an electron from the conduction-band bottom, which frees 3.21 eV. The atoms then move, by 2.4 amu^½ Å in mass-weighted distance, and give 1.03 eV to phonons, so the emission peaks at 2.18 eV. Of that relaxation, 0.43 eV is the correction for the cell's size, mostly for the ions' polarisation beyond it. The motion and its forces are only those within the cell. By the forces that set off that motion, the phonons' mean energy is 49 meV, and so the Huang–Rhys factor is 21. That makes the band 0.53 eV wide at half its height in the cold, and 0.62 eV at 300 K. The two states' parabolas cross 1.2 eV up, which is the classical barrier to capture without light. Any error in HSE06's gap passes into these energies. Stiff modes rule the phonons' mean energy, so the Huang–Rhys factor is a lower bound. The electron is taken from its band's edge, though by this method it first traps itself in this crystal, by 0.59 eV, which would lower the zero-phonon line by as much. In our tests in GaN, this method's emission peaks were 0.15 to 0.9 eV too low.", "By this method a hole also traps itself in the perfect crystal, by 0.72 eV, so no more than the rest of its depth binds it to the defect.", "These numbers aren't settled, and are only for information. Counted from the valence-band top, the runs put the level (+1/0) at 0.24 eV.", "O₂ is taken as no richer than at 1000 K and 1 bar, and all else is at 0 K. With the Fermi level less than 2.11 eV below the conduction-band bottom its energy is below zero, so it would form until it had pushed the Fermi level back."]}, "run_times": {"this_property": ["Our DFT code, r²SCAN single point (12 atoms, 75 k-points): 8 s on 4 vCPUs (AMD EPYC).", "Our DFT code, HSE06 single point with band energies (12 atoms, 36 k-points, bands at 2 k-points): 36 s on 16 vCPUs (AMD EPYC).", "Our DFT code, r²SCAN single point with band energies (12 atoms, 90 k-points, bands at 4 k-points): 8 s on 4 vCPUs (AMD EPYC).", "Our DFT code, r²SCAN DFPT Γ-point phonons, permittivity and Born charges with their ground state (12 atoms, 75 k-points, further k-points of its own for the field's response): 27 s on 16 vCPUs (AMD EPYC).", "pydefect, finite-size charge corrections, 17 runs: 2 to 3 s each on 4 vCPUs (Intel Xeon), summing to 35 s.", "Its runs, timed or not, include those on the perfect crystal, and any on an element, but not those behind its hull of competing phases."]}}